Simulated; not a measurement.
{"formula": "MgPdF4", "space_group": "Cmmm", "property": "effective masses", "method": {"name": "r²SCAN without spin–orbit coupling or phonons, as the bare bands' conductivity masses, averaged over each edge's carriers at 300 K", "program": "The DFT code and BoltzTraP2 26.3.1", "known_error": "We have no test on magnets or on bands as narrow as its electrons' and holes', whose masses depend strongly on the functional, and whose real carriers often hop as small polarons."}, "notes": ["A carrier's mass is the harmonic mean over directions.", "The distance to the next band is the least at one k-point, among the states within 0.1 eV of the edge.", "The masses are averaged over magnetic domains.", "The moments are held in their order, which a real crystal may have lost at 300 K. Another order, even of nearly the same energy, can halve or double a heavy mass.", "The remaining notes are on the crystal's structure and ground state.", "r²SCAN can choose the wrong magnetic order, or give one to a crystal that really has none."], "caution": "Some of these results are doubtful; see the notes after them.", "structure": {"cell": {"a": 6.847, "b": 6.899, "c": 3.179}, "sites": [["Mg", "2a", 0, 0, 0], ["Pd", "2c", 0.5, 0, 0.5], ["F", "4h", 0.1827, 0, 0.5], ["F", "4i", 0, 0.2855, 0]], "relaxed_in": "r²SCAN", "starting_structure": "a calculated one from the Alexandria database"}, "values": {"electron_mass_mₑ": 6.2, "electron_masses_by_direction_mₑ": {"along c": 3.7, "along a": 8.6, "along b": 10}, "electron_density_of_states_mass_mₑ": 5.0, "effective_density_of_conduction_states_at_300_K_per_cm3": 2.8e+20, "distance_to_the_next_conduction_band_of_its_spin_eV": 0.2, "hole_mass_mₑ": 6.8, "hole_masses_by_direction_mₑ": {"along c": 3.2, "along a": 13, "along b": 18}, "hole_density_of_states_mass_mₑ": 8.6, "effective_density_of_valence_states_at_300_K_per_cm3": 6.3e+20, "distance_to_the_next_valence_band_of_its_spin_eV": 0.09}, "ground_state": {"method": "r²SCAN", "program": "dft", "energy_above_hull_meV_per_atom": 34, "magnetic_order": "antiferromagnetic"}, "notes_on_the_results": {"notes": ["The gap of these bands, 2.18 eV, is well under HSE06's, 3.96, so their edges may be other states than the real ones, or have other shapes.", "The magnetic cell is twice as large as the crystal's primitive cell. That folds the bands, so the next band can be the same one, brought from another wavevector.", "The remaining notes are on the crystal's structure and ground state.", "Without a U, the gap in r²SCAN of a compound with moments on an open d shell can be several times too narrow."]}, "run_times": {"this_property": ["r²SCAN single point with band energies, 4 runs (12 atoms, 256 k-points, spin-polarised): from 14 s (bands at 95 k-points) to 28 s (bands at 290 k-points) on 16 vCPUs (AMD EPYC), summing to 91 s.", "BoltzTraP2, band interpolation and Boltzmann transport (12 atoms, 12 bands, 345 irreducible k-points): 10 s on 4 vCPUs (AMD EPYC).", "Together these used 25 vCPU-minutes."]}}